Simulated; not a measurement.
{"formula": "Ca2TeO5", "space_group": "C2/c", "property": "spin–orbit splittings at the band edges", "method": {"name": "r²SCAN with spin–orbit coupling", "program": "dft", "known_error": "In our tests on 11 semiconductors with no atom heavier than tellurium, r²SCAN's split-off energies were typically 5% under the measured ones (in Carrier and Wei, arXiv:cond-mat/0403409), while its gaps are usually too narrow, and its spin splittings have had only one test against measurement (Sakano et al., arXiv:1205.3005)."}, "notes": ["The bands, and so the gap, were made self-consistent with spin–orbit coupling, with no atom moved.", "The crystal has an inversion, which with time reversal keeps every level twofold, so no band's spins are split.", "Coordinates of k are in the reciprocal axes of the conventional cell.", "The remaining notes are on the crystal's structure and ground state.", "The gap in r²SCAN is typically 20 to 30% too narrow, by our tests."], "structure": {"cell": {"a": 11.067, "b": 5.427, "c": 7.504, "beta": 109.69}, "sites": [["Ca", "8f", 0.173, 0.4729, 0.3352], ["Te", "4a", 0, 0, 0], ["O", "4e", 0, 0.1249, 0.25], ["O", "8f", 0.1311, 0.2331, 0.0279], ["O", "8f", 0.1338, 0.2392, 0.6007]], "relaxed_in": "r²SCAN", "starting_structure": "a calculated one from the Alexandria database"}, "values": {"r²SCAN_gap_without_the_coupling_eV": 3.12, "r²SCAN_gap_with_the_coupling_eV": 3.13, "valence_top_at": "zone-boundary point k = (1, 0, 0)", "conduction_bottom_at": "Γ", "valence_spin_splitting_meV": 0, "valence_spin_splitting_coefficient_α_eV_Å": 0, "conduction_spin_splitting_meV": 0, "conduction_spin_splitting_coefficient_α_eV_Å": 0}, "ground_state": {"method": "r²SCAN", "program": "dft", "energy_above_hull_meV_per_atom": 8, "magnetic_order": "none"}, "notes_on_the_results": {"notes": ["Without the coupling, neither edge is a threefold level that lies clear of the other bands, so no split-off energy is given.", "The remaining notes are on the crystal's structure and ground state.", "Another structure of this formula, one built by analogy with a form of Ca₂UO₅, in space group P2_1/c, lies 6 meV per atom below the crystal."]}, "run_times": {"this_property": ["r²SCAN+SOC single point with band energies (16 atoms, 50 k-points, with a search for the band edges over many further k-points): 16 s on 16 vCPUs (AMD EPYC)."]}}